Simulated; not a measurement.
{"formula": "(NH4)2SrFe(CN)6", "space_group": "P2_1/c", "property": "relaxed structure and formation energy", "method": {"name": "r²SCAN+rVV10", "program": "dft", "known_error": "On molecular and organic crystals with hydrogen in our tests, none with a Hubbard U, it put 14 formation energies 0.1 eV per atom below their measured enthalpies, and made volumes 5% too small, on average. Its competing phases and elements may have used one too. Put on one zero, their energies agreed within 0.13 meV per atom in nine of ten, but about one magnetic run in fifty ended in another state."}, "notes": ["The hull is built from a list of measured and predicted phases of these elements, in the same method. Most of those were relaxed by a learned potential and then loosely by DFT, which in a few left the potential's cell as it was.", "In our tests the cohesive energies of 22 transition metals missed by 0.4 eV per atom on average, and a compound carries its elements' errors in proportion.", "The formation energy leaves out zero-point energy, which matters with so much hydrogen, and in our tests those of compounds rich in N–H bonds lay 0.06 to 0.19 eV per atom below their measured enthalpies.", "A label such as C1 counts that element's sites, in the structure's order.", "Our list of phases has no other structure of this formula, so none was compared.", "The gap in r²SCAN+rVV10 is typically 20 to 30% too narrow, by our tests."], "structure": {"cell": {"a": 7.386, "b": 7.401, "c": 13.087, "beta": 124.45}, "sites": [["Sr", "2a", 0, 0, 0], ["Fe", "2d", 0.5, 0, 0.5], ["C", "4e", 0.2775, 0.0268, 0.3326], ["C", "4e", 0.305, 0.6179, 0.0265], ["C", "4e", 0.4167, 0.2207, 0.5322], ["N", "4e", 0.1352, 0.0502, 0.2281], ["N", "4e", 0.1843, 0.6867, 0.0458], ["N", "4e", 0.238, 0.0369, 0.7499], ["N", "4e", 0.3627, 0.1423, 0.0523], ["H", "4e", 0.1174, 0.0003, 0.7627], ["H", "4e", 0.2075, 0.5255, 0.171], ["H", "4e", 0.2333, 0.1748, 0.7408], ["H", "4e", 0.389, -0.0058, 0.8254]], "relaxed_in": "r²SCAN+rVV10", "before_relaxation": {"source": "a measured one from the Crystallography Open Database", "space_group": "P2_1/c", "cell": {"a": 7.409, "b": 7.593, "c": 13.029, "beta": 124.32}, "sites": [["Sr", "2a", 0, 0, 0], ["Fe", "2d", 0.5, 0, 0.5], ["C", "4e", 0.2656, 0.0212, 0.3307], ["C", "4e", 0.3143, 0.6283, 0.0311], ["C", "4e", 0.4106, 0.2131, 0.5369], ["N", "4e", 0.1219, 0.0389, 0.2282], ["N", "4e", 0.203, 0.7041, 0.0517], ["N", "4e", 0.2555, 0.0458, 0.7501], ["N", "4e", 0.3546, 0.1599, 0.0588], ["H", "4e", 0.148, 0.031, 0.761], ["H", "4e", 0.22, 0.513, 0.181], ["H", "4e", 0.273, 0.16, 0.741], ["H", "4e", 0.378, 0.003, 0.814]]}}, "values": {"formation_energy_eV_per_atom": -0.253, "energy_above_hull_meV_per_atom": 107, "cohesive_energy_eV_per_atom": 4.84, "band_gap_eV": 4.68, "gap_is_direct": false, "least_direct_gap_eV": 4.73, "density_g_per_cm3": 1.89, "volume_Å3_per_atom": 12.29, "magnetic_order": "none", "dimensions_of_bonding": 3, "is_polar": false, "nearest_neighbours_Å": {"N–H": 1.03, "C–N": 1.17, "Fe–C": 1.86, "Sr–N": 2.58}, "neighbours": {"Sr": "6 N at 2.58 Å [SrN₆ octahedron, angles 87 to 93°]", "Fe": "6 C (2 at 1.86 and 4 at 1.88 Å) [FeC₆ octahedron]", "C1, C2 and C3": "1 N at 1.17 Å and 1 Fe at 1.86 to 1.88 Å (N–C–Fe 177 to 179°)", "N1, N2 and N4": "1 C at 1.17 Å and 1 Sr at 2.58 Å", "N3": "4 H (3 at 1.03 and 1 at 1.04 Å)", "H1, H2 and H4": "1 N at 1.03 to 1.04 Å, facing 1 N at 1.90 to 1.97 Å (N–H···N 166 to 173°)", "H3": "1 N at 1.03 Å, facing 1 N at 2.14 Å (N–H···N 161°)"}, "lowest_mixture_of_other_formulas": [{"formula": "C3H6N6", "space_group": "P2_1/c", "share_of_atoms": 0.365, "formation_energy_eV_per_atom": -0.23}, {"formula": "NH3", "space_group": "P2_13", "share_of_atoms": 0.25, "formation_energy_eV_per_atom": -0.365, "structure_is_from": "the Materials Project"}, {"formula": "SrCN2", "space_group": "Pnma", "share_of_atoms": 0.167, "formation_energy_eV_per_atom": -1.014, "structure_is_from": "the Materials Project"}, {"formula": "C", "share_of_atoms": 0.135}, {"formula": "FeN", "space_group": "F-43m", "share_of_atoms": 0.083, "formation_energy_eV_per_atom": -0.187, "structure_is_from": "the Materials Project"}], "energy_above_that_mixture_meV_per_atom": 107}, "measured": ["Measured at 300 K: a = 7.409 Å, b = 7.593 Å, c = 13.029 Å and β = 124.32° (Duyker et al., Journal of the American Chemical Society, 2016; COD 4130792). The relaxed volume is 2.5% smaller. In the measured cell, the relaxed fractional coordinates put every atom but H within 0.19 Å of its measured place, and every H within 0.34 Å. A measured place of H is often rough, above all where it was found with X-rays, which hardly see H and put it too near the atom that it is bonded to. One C atom's nearest N in the measured crystal lies at 1.15 Å, and in the relaxed one those two lie 1.17 Å apart. Either the calculation or the measurement may be at fault, since published coordinates are often much less sure than the cell.", "Measured: volume 12.61 Å³/atom (300 K, diffraction)."], "notes_on_the_results": {"notes": ["DFT reaches this structure both by itself and after a learned potential has taken the relaxation's first steps. No distortion of lower symmetry was looked for, except any that an order of spins or orbitals brings, so the crystal may be unstable against one.", "The formation energy is relative to fcc Sr (ferromagnetic in r²SCAN+rVV10, unlike the real metal; the moments lower it by about 8 meV per atom), ferromagnetic bcc Fe, graphite, N₂ molecules and H₂ molecules.", "The relaxed crystal is itself among the listed phases, and the Materials Project or the COD lists a sample in its space group.", "No moments survive from a start with parallel spins.", "The band gap is indirect, from the zone-boundary point k = (0.5, 0.5, −0.5) to Γ. The least direct gap lies at a point near k = (0.5, 0.25, −1). Here k is in the reciprocal axes of the conventional cell."]}, "run_times": {"relaxation_and_ground_state": ["The learned potential PET-OMat, first guess at the structure, which DFT may not use (48 atoms): 23 s on 4 vCPUs (AMD EPYC).", "r²SCAN+rVV10 single point, 2 runs (48 atoms, 18 k-points, spin-polarised): 9 to 13 s each on 16 vCPUs (AMD EPYC).", "r²SCAN+rVV10 relaxation, 4 runs (48 atoms): from 12 s (12 k-points, 6 steps) to 20 s (72 k-points, 2 steps) on 16 vCPUs (AMD EPYC), summing to 62 s.", "r²SCAN+rVV10 single point with band energies, 2 runs (48 atoms, 18 k-points): 20 s (bands at 48 k-points) and 23 s (bands at 54 k-points) on 16 vCPUs (AMD EPYC).", "Together these used 35 vCPU-minutes."]}}